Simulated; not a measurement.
{"formula": "SrY2TiN4", "space_group": "Cmcm", "property": "spin–orbit splittings at the band edges", "method": {"name": "r²SCAN with spin–orbit coupling", "program": "dft", "known_error": "In our tests on 11 semiconductors with no atom heavier than tellurium, r²SCAN's split-off energies were typically 5% under the measured ones (in Carrier and Wei, arXiv:cond-mat/0403409), while its gaps are usually too narrow, and its spin splittings have had only one test against measurement (Sakano et al., arXiv:1205.3005)."}, "notes": ["The bands, and so the gap, were made self-consistent with spin–orbit coupling, with no atom moved.", "The crystal has an inversion, which with time reversal keeps every level twofold, so no band's spins are split.", "Coordinates of k are in the reciprocal axes of the conventional cell.", "The remaining notes are on the crystal's structure and ground state.", "The gap in r²SCAN is typically 20 to 30% too narrow, by our tests."], "structure": {"cell": {"a": 3.462, "b": 11.939, "c": 11.866}, "sites": [["Sr", "4c", 0, 0.1016, 0.25], ["Y", "8f", 0, 0.3708, 0.0381], ["Ti", "4c", 0, 0.8324, 0.25], ["N", "4a", 0, 0, 0], ["N", "4c", 0, 0.4155, 0.25], ["N", "8f", 0, 0.2576, 0.6214]], "relaxed_in": "r²SCAN", "starting_structure": "a calculated one from the Alexandria database"}, "values": {"r²SCAN_gap_without_the_coupling_eV": 1.76, "r²SCAN_gap_with_the_coupling_eV": 1.76, "valence_top_at": "Γ", "conduction_bottom_at": "zone-boundary point k = (0.5, 0.5, 0)", "valence_spin_splitting_meV": 0, "valence_spin_splitting_coefficient_α_eV_Å": 0, "conduction_spin_splitting_meV": 0, "conduction_spin_splitting_coefficient_α_eV_Å": 0}, "ground_state": {"method": "r²SCAN", "program": "dft", "energy_above_hull_meV_per_atom": 83, "magnetic_order": "none"}, "notes_on_the_results": {"notes": ["Without the coupling, neither edge is a threefold level that lies clear of the other bands, so no split-off energy is given."]}, "run_times": {"this_property": ["r²SCAN+SOC single point with band energies (16 atoms, 48 k-points, with a search for the band edges over many further k-points): 19 s on 16 vCPUs (AMD EPYC)."]}}